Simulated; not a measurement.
{"formula": "RbNaScCl5", "space_group": "C2/c", "property": "Bader charges", "method": {"name": "r²SCAN+rVV10, with Bader's analysis of the density", "program": "our DFT code", "known_error": "In our tests on over 100 crystals, our DFT code's and VASP's mean charges of an element differed by 0.01 e in the median, and by about 0.3 e at most, in perchlorates, where our DFT code's match a calculation with all the electrons."}, "notes": ["A Bader charge is not an oxidation state: in a salt it's usually smaller, and in an alloy it also counts how the atoms share the space.", "Our own script averages the atoms' charges, and gives any maximum of the density on a bond between two like atoms of a non-metal or metalloid to those atoms.", "The remaining notes are on the crystal's structure and ground state.", "The gap of a halide in r²SCAN+rVV10 is typically 25 to 35% too narrow, by our tests."], "structure": {"cell": {"a": 8.116, "b": 12.281, "c": 9.444, "beta": 104.97}, "sites": [["Rb", "4e", 0, 0.3441, 0.25], ["Na", "4e", 0, 0.6713, 0.25], ["Sc", "4a", 0, 0, 0], ["Cl", "4e", 0, 0.0716, 0.25], ["Cl", "8f", 0.0992, 0.1836, 0.5867], ["Cl", "8f", 0.1977, 0.444, 0.9663]], "relaxed_in": "r²SCAN+rVV10", "starting_structure": "a calculated one from the Alexandria database"}, "values": {"mean_charges_e": {"Rb": 0.88, "Na": 0.88, "Sc": 2.03, "Cl": -0.76}, "mean_basin_volumes_Å3": {"Rb": 28.9, "Na": 10.2, "Sc": 9.6, "Cl": 34.8}}, "ground_state": {"method": "r²SCAN+rVV10", "program": "our DFT code", "energy_above_hull_meV_per_atom": 58, "magnetic_order": "none"}, "notes_on_the_results": {"notes": ["The basins leave out 2% of the cell, where the density is under 0.001 electrons per bohr³."]}, "run_times": {"this_property": ["Our DFT code, r²SCAN+rVV10 single point with Bader charges (16 atoms, 100 k-points): 23 s on 16 vCPUs (Intel Xeon)."]}}